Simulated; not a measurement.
{"series": "ZrO2 with 1 Al on cation sites and 1 X on cation sites, in a cell of 32 formula units, stress-free", "what_changes": "the element X", "about": "These values are gathered from the members' own records, and the series may have further members that aren't given here. A pair of members is compared in the methods that have both. The methods disagree on it if two put it in opposite orders, each by more than any stated margin, and it's otherwise too close to tell if one is within that margin. Signs are counted likewise. A percentage is null where the mean size is within the margin. Agreement between methods doesn't show that they're right.", "quantities": [{"quantity": "the monoclinic (P2₁/c) phase's energy over the polar phase's, in meV per formula unit", "methods_and_checks": ["DFT, from structures that the learned potential PET-MAD proposed. Each semilocal functional has its own relaxations, and any other method is a single point on those of r²SCAN+rVV10. The nearest checks against measurements follow, for r²SCAN+rVV10. The tetragonal phase's energy over the monoclinic's at 0 K, against the heats of that change in hot HfO2 and ZrO2: 28% too high on 2 values (mark 30%); the change is 98% off. This missed our marks. Whether the dopants with which one lab found a high remanent polarisation (Y, La, Sr, Ba, Nd, Sm and Er) favour polar over monoclinic HfO2, at 6.25%, more than those with a low one (Al, Ga, In, Mg, Co and Ni): 42 of 42 pairs go the right way. This met our marks. The order within either group wasn't tested. Which way HfO2's phases move with more Y, Sr, Ba, Mg or Ce, against experiment: 5 of 6 go the right way. This met our marks. The wrong one is Mg's."], "members": [{"member": "Ta", "r²SCAN+rVV10": -36.6, "r²SCAN": -52.1, "PBEsol": -54.4, "LDA": -42.1, "HSE06": -64.0}, {"member": "V", "r²SCAN+rVV10": -33.7, "r²SCAN": -48.2, "PBEsol": -51.0, "LDA": -39.8, "HSE06": -61.3}], "agreement": {"margin": 2.0, "all methods": {"on_each_member's_sign": {"agree": 2, "disagree": 0}, "on_each_pair's_order": {"agree": 1, "disagree": 0}}, "r²SCAN against r²SCAN+rVV10": {"on_each_member's_sign": {"agree": 2, "disagree": 0}, "on_each_pair's_order": {"agree": 1, "disagree": 0}, "mean_difference": -15.0, "mean_absolute_difference_as_percent_of_the_mean_size": 42.7, "mean_absolute_difference_in_changes_between_members_as_percent_of_their_mean_size": 34.5}, "PBEsol against r²SCAN+rVV10": {"on_each_member's_sign": {"agree": 2, "disagree": 0}, "on_each_pair's_order": {"agree": 1, "disagree": 0}, "mean_difference": -17.5, "mean_absolute_difference_as_percent_of_the_mean_size": 49.9, "mean_absolute_difference_in_changes_between_members_as_percent_of_their_mean_size": 17.2}, "LDA against r²SCAN+rVV10": {"on_each_member's_sign": {"agree": 2, "disagree": 0}, "on_each_pair's_order": {"agree": 1, "disagree": 0}, "mean_difference": -5.8, "mean_absolute_difference_as_percent_of_the_mean_size": 16.5, "mean_absolute_difference_in_changes_between_members_as_percent_of_their_mean_size": 20.7}, "HSE06 against r²SCAN+rVV10": {"on_each_member's_sign": {"agree": 2, "disagree": 0}, "on_each_pair's_order": {"agree": 1, "disagree": 0}, "mean_difference": -27.5, "mean_absolute_difference_as_percent_of_the_mean_size": 78.2, "mean_absolute_difference_in_changes_between_members_as_percent_of_their_mean_size": 6.9}}}, {"quantity": "the tetragonal (P4₂/nmc) phase's energy over the polar phase's, in meV per formula unit", "methods_and_checks": ["DFT, from structures that the learned potential PET-MAD proposed. Each semilocal functional has its own relaxations, and any other method is a single point on those of r²SCAN+rVV10. The nearest checks against measurements follow, for r²SCAN+rVV10. The tetragonal phase's energy over the monoclinic's at 0 K, against the heats of that change in hot HfO2 and ZrO2: 28% too high on 2 values (mark 30%); the change is 98% off. This missed our marks. Whether the dopants with which one lab found a high remanent polarisation (Y, La, Sr, Ba, Nd, Sm and Er) favour polar over monoclinic HfO2, at 6.25%, more than those with a low one (Al, Ga, In, Mg, Co and Ni): 42 of 42 pairs go the right way. This met our marks. The order within either group wasn't tested. Which way HfO2's phases move with more Y, Sr, Ba, Mg or Ce, against experiment: 5 of 6 go the right way. This met our marks. The wrong one is Mg's."], "members": [{"member": "Ta", "r²SCAN+rVV10": 11.9, "r²SCAN": 14.0, "PBEsol": 14.3, "LDA": 0.1, "HSE06": 16.6}, {"member": "V", "r²SCAN+rVV10": -8.5, "r²SCAN": -4.3, "PBEsol": -5.0, "LDA": -20.0, "HSE06": -3.8}], "agreement": {"margin": 2.0, "all methods": {"on_each_member's_sign": {"agree": 1, "disagree": 0, "too_close_to_tell": 1}, "on_each_pair's_order": {"agree": 1, "disagree": 0}}, "r²SCAN against r²SCAN+rVV10": {"on_each_member's_sign": {"agree": 2, "disagree": 0}, "on_each_pair's_order": {"agree": 1, "disagree": 0}, "mean_difference": 3.15, "mean_absolute_difference_as_percent_of_the_mean_size": 30.9, "mean_absolute_difference_in_changes_between_members_as_percent_of_their_mean_size": 10.3}, "PBEsol against r²SCAN+rVV10": {"on_each_member's_sign": {"agree": 2, "disagree": 0}, "on_each_pair's_order": {"agree": 1, "disagree": 0}, "mean_difference": 2.95, "mean_absolute_difference_as_percent_of_the_mean_size": 28.9, "mean_absolute_difference_in_changes_between_members_as_percent_of_their_mean_size": 5.4}, "LDA against r²SCAN+rVV10": {"on_each_member's_sign": {"agree": 1, "disagree": 0, "too_close_to_tell": 1}, "on_each_pair's_order": {"agree": 1, "disagree": 0}, "mean_difference": -11.7, "mean_absolute_difference_as_percent_of_the_mean_size": 114.2, "mean_absolute_difference_in_changes_between_members_as_percent_of_their_mean_size": 1.5}, "HSE06 against r²SCAN+rVV10": {"on_each_member's_sign": {"agree": 2, "disagree": 0}, "on_each_pair's_order": {"agree": 1, "disagree": 0}, "mean_difference": 4.7, "mean_absolute_difference_as_percent_of_the_mean_size": 46.1, "mean_absolute_difference_in_changes_between_members_as_percent_of_their_mean_size": 0.0}}}, {"quantity": "the polar phase's gap, in eV", "methods_and_checks": ["DFT, from structures that the learned potential PET-MAD proposed. Each semilocal functional has its own relaxations, and any other method is a single point on those of r²SCAN+rVV10. The gap counts a defect's level. The nearest checks against measurements follow. The HSE06 gap, against a film of Hf0.5Zr0.5O2: 6% too high on 1 value (mark 10%). This met our marks."], "members": [{"member": "Ta", "r²SCAN+rVV10": 4.06, "r²SCAN": 4.09, "PBEsol": 3.58, "LDA": 3.56, "HSE06": 5.19}, {"member": "V", "r²SCAN+rVV10": 2.04, "r²SCAN": 2.13, "PBEsol": 1.76, "LDA": 1.69, "HSE06": 3.2}], "agreement": {"margin": 0.03, "all methods": {"on_each_member's_sign": {"agree": 2, "disagree": 0}, "on_each_pair's_order": {"agree": 1, "disagree": 0}}, "r²SCAN against r²SCAN+rVV10": {"on_each_member's_sign": {"agree": 2, "disagree": 0}, "on_each_pair's_order": {"agree": 1, "disagree": 0}, "mean_difference": 0.06, "mean_absolute_difference_as_percent_of_the_mean_size": 2.0, "mean_absolute_difference_in_changes_between_members_as_percent_of_their_mean_size": 3.0}, "PBEsol against r²SCAN+rVV10": {"on_each_member's_sign": {"agree": 2, "disagree": 0}, "on_each_pair's_order": {"agree": 1, "disagree": 0}, "mean_difference": -0.38, "mean_absolute_difference_as_percent_of_the_mean_size": 12.5, "mean_absolute_difference_in_changes_between_members_as_percent_of_their_mean_size": 9.9}, "LDA against r²SCAN+rVV10": {"on_each_member's_sign": {"agree": 2, "disagree": 0}, "on_each_pair's_order": {"agree": 1, "disagree": 0}, "mean_difference": -0.425, "mean_absolute_difference_as_percent_of_the_mean_size": 13.9, "mean_absolute_difference_in_changes_between_members_as_percent_of_their_mean_size": 7.4}, "HSE06 against r²SCAN+rVV10": {"on_each_member's_sign": {"agree": 2, "disagree": 0}, "on_each_pair's_order": {"agree": 1, "disagree": 0}, "mean_difference": 1.15, "mean_absolute_difference_as_percent_of_the_mean_size": 37.5, "mean_absolute_difference_in_changes_between_members_as_percent_of_their_mean_size": 1.5}}}, {"quantity": "the barrier to uniform reversal by the tetragonal structure, in meV per formula unit", "methods_and_checks": ["DFT, from structures that the learned potential PET-MAD proposed. Each semilocal functional has its own relaxations, and any other method is a single point on those of r²SCAN+rVV10. A barrier is its top over the starting state, so it leaves out the larger climb from any lower structure on the way. Barriers have no measured values. The nearest checks against measurements follow, for r²SCAN+rVV10. The steepest slope of a uniform reversal's energy against its polarisation, on the route where it's least, against the coercive fields along c of (111) HfO2 films with Ce, Y or Zr: 7.7 times as large on 5 values (mark 50%). This missed our marks. Films switch by nuclei and moving walls."], "members": [{"member": "Ta", "r²SCAN+rVV10": 30.7, "r²SCAN": 29.2, "PBEsol": 31.7, "LDA": 30.4, "HSE06": 28.7}, {"member": "V", "r²SCAN+rVV10": 20.5, "r²SCAN": 18.6, "PBEsol": 22.2, "LDA": 23.5, "HSE06": 18.1}], "agreement": {"margin": 2.0, "all methods": {"on_each_member's_sign": {"agree": 2, "disagree": 0}, "on_each_pair's_order": {"agree": 1, "disagree": 0}}, "r²SCAN against r²SCAN+rVV10": {"on_each_member's_sign": {"agree": 2, "disagree": 0}, "on_each_pair's_order": {"agree": 1, "disagree": 0}, "mean_difference": -1.7, "mean_absolute_difference_as_percent_of_the_mean_size": 6.6, "mean_absolute_difference_in_changes_between_members_as_percent_of_their_mean_size": 3.9}, "PBEsol against r²SCAN+rVV10": {"on_each_member's_sign": {"agree": 2, "disagree": 0}, "on_each_pair's_order": {"agree": 1, "disagree": 0}, "mean_difference": 1.35, "mean_absolute_difference_as_percent_of_the_mean_size": 5.3, "mean_absolute_difference_in_changes_between_members_as_percent_of_their_mean_size": 6.9}, "LDA against r²SCAN+rVV10": {"on_each_member's_sign": {"agree": 2, "disagree": 0}, "on_each_pair's_order": {"agree": 1, "disagree": 0}, "mean_difference": 1.35, "mean_absolute_difference_as_percent_of_the_mean_size": 6.4, "mean_absolute_difference_in_changes_between_members_as_percent_of_their_mean_size": 32.4}, "HSE06 against r²SCAN+rVV10": {"on_each_member's_sign": {"agree": 2, "disagree": 0}, "on_each_pair's_order": {"agree": 1, "disagree": 0}, "mean_difference": -2.2, "mean_absolute_difference_as_percent_of_the_mean_size": 8.6, "mean_absolute_difference_in_changes_between_members_as_percent_of_their_mean_size": 3.9}}}, {"quantity": "the barrier to uniform reversal across the cation planes, in meV per formula unit", "methods_and_checks": ["DFT, from structures that the learned potential PET-MAD proposed. Each semilocal functional has its own relaxations, and any other method is a single point on those of r²SCAN+rVV10. A barrier is its top over the starting state, so it leaves out the larger climb from any lower structure on the way. Barriers have no measured values. The nearest checks against measurements follow, for r²SCAN+rVV10. The steepest slope of a uniform reversal's energy against its polarisation, on the route where it's least, against the coercive fields along c of (111) HfO2 films with Ce, Y or Zr: 7.7 times as large on 5 values (mark 50%). This missed our marks. Films switch by nuclei and moving walls."], "members": [{"member": "Ta", "r²SCAN+rVV10": 127.6, "r²SCAN": 141.5, "PBEsol": 131.9, "LDA": 127.0, "HSE06": 162.3}, {"member": "V", "r²SCAN+rVV10": 125.1, "r²SCAN": 141.5, "PBEsol": 127.4, "LDA": 119.1, "HSE06": 163.0}], "agreement": {"margin": 2.0, "all methods": {"on_each_member's_sign": {"agree": 2, "disagree": 0}, "on_each_pair's_order": {"agree": 0, "disagree": 0, "too_close_to_tell": 1}}, "r²SCAN against r²SCAN+rVV10": {"on_each_member's_sign": {"agree": 2, "disagree": 0}, "on_each_pair's_order": {"agree": 0, "disagree": 0, "too_close_to_tell": 1}, "mean_difference": 15.2, "mean_absolute_difference_as_percent_of_the_mean_size": 12.0, "mean_absolute_difference_in_changes_between_members_as_percent_of_their_mean_size": 100.0}, "PBEsol against r²SCAN+rVV10": {"on_each_member's_sign": {"agree": 2, "disagree": 0}, "on_each_pair's_order": {"agree": 1, "disagree": 0}, "mean_difference": 3.3, "mean_absolute_difference_as_percent_of_the_mean_size": 2.6, "mean_absolute_difference_in_changes_between_members_as_percent_of_their_mean_size": 80.0}, "LDA against r²SCAN+rVV10": {"on_each_member's_sign": {"agree": 2, "disagree": 0}, "on_each_pair's_order": {"agree": 1, "disagree": 0}, "mean_difference": -3.3, "mean_absolute_difference_as_percent_of_the_mean_size": 2.6, "mean_absolute_difference_in_changes_between_members_as_percent_of_their_mean_size": 216.0}, "HSE06 against r²SCAN+rVV10": {"on_each_member's_sign": {"agree": 2, "disagree": 0}, "on_each_pair's_order": {"agree": 0, "disagree": 0, "too_close_to_tell": 1}, "mean_difference": 36.3, "mean_absolute_difference_as_percent_of_the_mean_size": 28.7, "mean_absolute_difference_in_changes_between_members_as_percent_of_their_mean_size": 128.0}}}, {"quantity": "the barrier on the lowest free path found, in meV per formula unit", "methods_and_checks": ["DFT, from structures that the learned potential PET-MAD proposed. Each semilocal functional has its own relaxations, and any other method is a single point on those of r²SCAN+rVV10. A barrier is its top over the starting state, so it leaves out the larger climb from any lower structure on the way. On a free path the rows of atoms needn't reverse in step, so its barrier depends on the cell's size. The main method is r²SCAN+rVV10. The other methods have only the saddle that is highest in the main one. Barriers have no measured values. The nearest checks against measurements follow, for r²SCAN+rVV10. The steepest slope of a uniform reversal's energy against its polarisation, on the route where it's least, against the coercive fields along c of (111) HfO2 films with Ce, Y or Zr: 7.7 times as large on 5 values (mark 50%). This missed our marks. Films switch by nuclei and moving walls."], "members": [{"member": "Ta", "r²SCAN+rVV10": 21.9, "r²SCAN": 19.3, "PBEsol": 23.8, "LDA": 20.4, "HSE06": 21.2}, {"member": "V", "r²SCAN+rVV10": 8.5, "r²SCAN": 7.6, "PBEsol": 11.2, "LDA": 9.3, "HSE06": 7.5}], "agreement": {"margin": 2.0, "all methods": {"on_each_member's_sign": {"agree": 2, "disagree": 0}, "on_each_pair's_order": {"agree": 1, "disagree": 0}}, "r²SCAN against r²SCAN+rVV10": {"on_each_member's_sign": {"agree": 2, "disagree": 0}, "on_each_pair's_order": {"agree": 1, "disagree": 0}, "mean_difference": -1.75, "mean_absolute_difference_as_percent_of_the_mean_size": 11.5, "mean_absolute_difference_in_changes_between_members_as_percent_of_their_mean_size": 12.7}, "PBEsol against r²SCAN+rVV10": {"on_each_member's_sign": {"agree": 2, "disagree": 0}, "on_each_pair's_order": {"agree": 1, "disagree": 0}, "mean_difference": 2.3, "mean_absolute_difference_as_percent_of_the_mean_size": 15.1, "mean_absolute_difference_in_changes_between_members_as_percent_of_their_mean_size": 6.0}, "LDA against r²SCAN+rVV10": {"on_each_member's_sign": {"agree": 2, "disagree": 0}, "on_each_pair's_order": {"agree": 1, "disagree": 0}, "mean_difference": -0.35, "mean_absolute_difference_as_percent_of_the_mean_size": 7.6, "mean_absolute_difference_in_changes_between_members_as_percent_of_their_mean_size": 17.2}, "HSE06 against r²SCAN+rVV10": {"on_each_member's_sign": {"agree": 2, "disagree": 0}, "on_each_pair's_order": {"agree": 1, "disagree": 0}, "mean_difference": -0.85, "mean_absolute_difference_as_percent_of_the_mean_size": 5.6, "mean_absolute_difference_in_changes_between_members_as_percent_of_their_mean_size": 2.2}}}, {"quantity": "the polarisation that reverses by the tetragonal structure, in μC/cm²", "methods_and_checks": ["DFT, from structures that the learned potential PET-MAD proposed. Each semilocal functional has its own relaxations, and any other method is a single point on those of r²SCAN+rVV10. The nearest checks against measurements follow, for r²SCAN+rVV10. The polarisation by the tetragonal route, against spontaneous ones inferred from Y-doped HfO2 films: 12% off on 3 values (mark 20%). This met our marks. That polarisation, against √3 times the remanent one of (111) HfO2 films with Ce, Y or Zr: 2.1 times as large on 5 values (mark 20%); the changes are 46% off; 2 of 2 go the right way. This missed our marks. A remanent value counts only the part of a film that is polar and switches."], "members": [{"member": "Ta", "r²SCAN+rVV10": 50.9, "r²SCAN": 48.5, "PBEsol": 51.8, "LDA": 54.3}, {"member": "V", "r²SCAN+rVV10": 46.0, "r²SCAN": 43.1, "PBEsol": 47.6, "LDA": 50.6}], "agreement": {"margin": 0.3, "all methods": {"on_each_member's_sign": {"agree": 2, "disagree": 0}, "on_each_pair's_order": {"agree": 1, "disagree": 0}}, "r²SCAN against r²SCAN+rVV10": {"on_each_member's_sign": {"agree": 2, "disagree": 0}, "on_each_pair's_order": {"agree": 1, "disagree": 0}, "mean_difference": -2.65, "mean_absolute_difference_as_percent_of_the_mean_size": 5.5, "mean_absolute_difference_in_changes_between_members_as_percent_of_their_mean_size": 10.2}, "PBEsol against r²SCAN+rVV10": {"on_each_member's_sign": {"agree": 2, "disagree": 0}, "on_each_pair's_order": {"agree": 1, "disagree": 0}, "mean_difference": 1.25, "mean_absolute_difference_as_percent_of_the_mean_size": 2.6, "mean_absolute_difference_in_changes_between_members_as_percent_of_their_mean_size": 14.3}, "LDA against r²SCAN+rVV10": {"on_each_member's_sign": {"agree": 2, "disagree": 0}, "on_each_pair's_order": {"agree": 1, "disagree": 0}, "mean_difference": 4.0, "mean_absolute_difference_as_percent_of_the_mean_size": 8.3, "mean_absolute_difference_in_changes_between_members_as_percent_of_their_mean_size": 24.5}}}, {"quantity": "the polarisation that reverses across the cation planes, in μC/cm²", "methods_and_checks": ["DFT, from structures that the learned potential PET-MAD proposed. Each semilocal functional has its own relaxations, and any other method is a single point on those of r²SCAN+rVV10. The nearest checks against measurements follow, for r²SCAN+rVV10. The polarisation by the tetragonal route, against spontaneous ones inferred from Y-doped HfO2 films: 12% off on 3 values (mark 20%). This met our marks. That polarisation, against √3 times the remanent one of (111) HfO2 films with Ce, Y or Zr: 2.1 times as large on 5 values (mark 20%); the changes are 46% off; 2 of 2 go the right way. This missed our marks. A remanent value counts only the part of a film that is polar and switches."], "members": [{"member": "Ta", "r²SCAN+rVV10": 70.1, "r²SCAN": 71.8, "PBEsol": 69.6, "LDA": 69.0}, {"member": "V", "r²SCAN+rVV10": 74.9, "r²SCAN": 77.0, "PBEsol": 73.9, "LDA": 73.0}], "agreement": {"margin": 0.3, "all methods": {"on_each_member's_sign": {"agree": 2, "disagree": 0}, "on_each_pair's_order": {"agree": 1, "disagree": 0}}, "r²SCAN against r²SCAN+rVV10": {"on_each_member's_sign": {"agree": 2, "disagree": 0}, "on_each_pair's_order": {"agree": 1, "disagree": 0}, "mean_difference": 1.9, "mean_absolute_difference_as_percent_of_the_mean_size": 2.6, "mean_absolute_difference_in_changes_between_members_as_percent_of_their_mean_size": 8.3}, "PBEsol against r²SCAN+rVV10": {"on_each_member's_sign": {"agree": 2, "disagree": 0}, "on_each_pair's_order": {"agree": 1, "disagree": 0}, "mean_difference": -0.75, "mean_absolute_difference_as_percent_of_the_mean_size": 1.0, "mean_absolute_difference_in_changes_between_members_as_percent_of_their_mean_size": 10.4}, "LDA against r²SCAN+rVV10": {"on_each_member's_sign": {"agree": 2, "disagree": 0}, "on_each_pair's_order": {"agree": 1, "disagree": 0}, "mean_difference": -1.5, "mean_absolute_difference_as_percent_of_the_mean_size": 2.1, "mean_absolute_difference_in_changes_between_members_as_percent_of_their_mean_size": 16.7}}}]}